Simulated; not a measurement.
{"formula": "Sb2Se3", "space_group": "Fdd2", "property": "phonon spectrum", "method": {"name": "harmonic phonons by finite displacements in r²SCAN+rVV10", "program": "Our DFT code for the forces and phonopy 4.13 for the interpolation, with our own scripts for the force constants and sums", "known_error": "In our tests of r²SCAN, 11 of 136 crystals with a measured structure had an imaginary mode, and in 7 crystals whose lowest mode was at 20i to 73i cm⁻¹, VASP's lay within 9 cm⁻¹ of it."}, "notes": ["The force constants are from frozen waves at 5 distinct wavevectors, on a superlattice that is at least 13 Å across.", "The LO–TO splitting is from Born charges and ε∞ found by perturbation theory in our DFT code with r²SCAN.", "The optical frequencies at Γ are without the shift of the longitudinal modes.", "The zone's boundary is listed only where a wave doubles the cell.", "The dispersion's lines are in the reciprocal axes of the conventional cell, and run from Γ up to the wave that doubles the primitive cell. A point with * is interpolated, which is least sure for the lowest branches, and can make a real mode imaginary. At ζ = 0 the longitudinal modes have their shift for that direction. A mode with * that lies below the lowest calculated one may be the interpolation's own error.", "A negative frequency is an imaginary one.", "Wavevectors q are in the reciprocal axes of the conventional cell. After ≡ comes the shortest equivalent one.", "The values leave out spin–orbit coupling.", "The remaining notes are on the crystal's structure and ground state.", "The ground state's two gaps alone don't show whether spin–orbit coupling has inverted the bands.", "With spin–orbit coupling a gap in r²SCAN+rVV10 is usually too narrow, unless the bands are inverted, so it needn't be nearer the real one than the gap without."], "caution": "Some of these results are doubtful; see the notes after them.", "structure": {"cell": {"a": 12.58, "b": 13.102, "c": 6.902}, "sites": [["Sb", "16b", 0.1213, 0.1967, 0], ["Se", "8a", 0, 0, 0.0743], ["Se", "16b", 0.0502, 0.1352, 0.6148]], "relaxed_in": "r²SCAN+rVV10", "starting_structure": "a calculated one from the Alexandria database"}, "values": {"has_imaginary_modes": true, "most_imaginary_frequency_cm-1": -63, "most_imaginary_at": "q = (0, 0, 1) ≡ (1, 1, 0)", "highest_frequency_cm-1": 211, "optical_frequencies_at_gamma_cm-1": [-60, -33, 50, 62, 63, 65, 67, 72, 86, 88, 101, 105, 110, 110, 120, 122, 127, 132, 138, 147, 155, 161, 168, 181, 200, 203, 208], "highest_longitudinal_frequency_at_gamma_cm-1": 209, "frequencies_at_zone_boundary_cm-1": {"q = (0, 0, 1) ≡ (1, 1, 0)": [-63, -63, 32, 32, 53, 53, 59, 59, 74, 74, 80, 80, 97, 97, 117, 117, 126, 126, 127, 127, 141, 141, 150, 150, 159, 159, 192, 192, 198, 198], "q = (1/2, 1/2, 1/2)": [-51, -14, 22, 28, 48, 52, 58, 62, 66, 75, 79, 83, 86, 97, 108, 113, 119, 123, 128, 130, 137, 140, 148, 156, 163, 170, 183, 196, 202, 208], "q = (0, 1, 0)": [-37, -37, 27, 27, 50, 50, 59, 59, 74, 74, 84, 84, 88, 88, 113, 113, 126, 126, 130, 130, 138, 138, 152, 152, 164, 164, 195, 195, 201, 201], "q = (1, 0, 0)": [-3, -3, 43, 43, 56, 56, 59, 59, 63, 63, 81, 81, 84, 84, 103, 103, 117, 117, 130, 130, 140, 140, 156, 156, 176, 176, 181, 181, 206, 206]}, "dispersion_cm-1": {"(ζ, 0, 0)": {"ζ = 0": [-60, 0, 0, 0, 48, 52, 62, 63, 65, 72, 86, 88, 101, 105, 109, 110, 112, 120, 125, 132, 138, 147, 155, 161, 162, 168, 181, 200, 203, 209], "ζ = 1/2*": [-49, 16, 32, 38, 50, 55, 59, 62, 64, 66, 80, 83, 95, 96, 99, 107, 119, 120, 128, 131, 137, 147, 153, 158, 168, 175, 180, 190, 205, 210], "ζ = 1": [-3, -3, 43, 43, 56, 56, 59, 59, 63, 63, 81, 81, 84, 84, 103, 103, 117, 117, 130, 130, 140, 140, 156, 156, 176, 176, 181, 181, 206, 206]}, "(0, ζ, 0)": {"ζ = 0": [-33, 0, 0, 0, 50, 55, 63, 65, 67, 69, 86, 86, 88, 101, 109, 110, 120, 122, 127, 128, 132, 138, 147, 155, 167, 168, 181, 200, 203, 208], "ζ = 1/2*": [-12, -8, 20, 33, 41, 47, 56, 60, 72, 74, 81, 91, 94, 94, 105, 106, 118, 121, 125, 134, 137, 147, 147, 153, 164, 165, 186, 200, 201, 207], "ζ = 1": [-37, -37, 27, 27, 50, 50, 59, 59, 74, 74, 84, 84, 88, 88, 113, 113, 126, 126, 130, 130, 138, 138, 152, 152, 164, 164, 195, 195, 201, 201]}, "(0, 0, ζ)": {"ζ = 0": [-60, -33, 0, 0, 0, 50, 62, 63, 67, 72, 79, 88, 96, 101, 105, 110, 110, 121, 122, 127, 132, 138, 148, 161, 168, 172, 181, 203, 206, 208], "ζ = 1/2*": [-67, -58, -5, 18, 38, 53, 57, 62, 68, 76, 81, 84, 98, 105, 106, 108, 118, 121, 122, 131, 133, 143, 150, 155, 165, 170, 183, 202, 202, 203], "ζ = 7/12*": [-68, -58, -12, 25, 44, 55, 58, 61, 67, 78, 81, 82, 97, 107, 108, 109, 119, 121, 124, 131, 132, 143, 150, 153, 164, 168, 184, 200, 201, 202], "ζ = 1": [-63, -63, 32, 32, 53, 53, 59, 59, 74, 74, 80, 80, 97, 97, 117, 117, 126, 126, 127, 127, 141, 141, 150, 150, 159, 159, 192, 192, 198, 198]}}, "density_of_states": {"bin_width_cm-1": 20, "percent_of_modes": [1, 6, 10, 12, 11, 11, 14, 10, 6, 7, 7], "percent_imaginary": 5.7}, "mean_frequency_cm-1": null, "zero_point_energy_meV_per_atom": null, "vibrational_entropy_J_per_K_mol_atoms": null, "isochoric_heat_capacity_J_per_K_mol_atoms": null}, "measured": ["Measured on Sb2Se3 (Pnma): highest zone-centre phonon 213 cm⁻¹ (at 300 K, by Raman spectroscopy, on a single crystal).", "Measured on Sb2Se3 (orthorhombic Pbnm, Pnma): highest zone-centre phonon 213.3 cm⁻¹ (single crystal, Raman spectroscopy)."], "ground_state": {"method": "r²SCAN+rVV10", "program": "our DFT code", "energy_above_hull_meV_per_atom": 107, "magnetic_order": "none"}, "notes_on_the_results": {"notes": ["There are imaginary modes at 5 of the 5 wavevectors that were calculated. The lowest calculated mode is 63i cm⁻¹ at the zone-boundary point q = (0, 0, 1) ≡ (1, 1, 0). It has 69% of its kinetic energy on Se and 31% on Sb. Se moves furthest. So the crystal would distort at 0 K, unless zero-point motion prevents it. Heat can make such a structure stable, which harmonic phonons can't show.", "The sums over the modes don't count as values, since they need every mode to be real. With every imaginary mode, which is 5.7% of all, taken as a real one of the same size, the sums over the zone give a mean frequency of 108 cm⁻¹, a zero-point energy of 20.2 meV per atom, and at 298 K an entropy of 45.6 and a heat capacity of 24.3 J/(K·mol of atoms).", "The remaining notes are on the crystal's structure and ground state.", "The crystal lies 107 meV per atom above another structure of this formula, a measured one (COD 1537807) in space group Pnma, whose strongest bonds, judged by their lengths, form chains.", "In r²SCAN+rVV10, a gap as narrow as this crystal's is often half the real one, or less."]}, "run_times": {"this_property": ["Our DFT code, r²SCAN+rVV10 single point (10 atoms, 6×6×6 k-mesh): 50 s on 4 vCPUs (Intel Xeon).", "Our DFT code, r²SCAN+rVV10 single point, 71 runs: from 16 s (10 atoms, 6×6×6 k-mesh) to 52 s (20 atoms, 108 k-points) on 16 vCPUs (AMD EPYC), summing to 44 min.", "Our DFT code, r²SCAN DFPT permittivity and Born charges with their ground state (10 atoms, 160 k-points, 7×7×7 k-mesh for the density and further k-points of its own for the field's response): 84 s on 16 vCPUs (AMD EPYC).", "phonopy, phonon spectrum and thermal properties from given force constants (10 atoms): 4 s on 4 vCPUs (AMD EPYC).", "phonopy, phonon density of states from given force constants (10 atoms): 2 s on 4 vCPUs (AMD EPYC).", "phonopy, phonon dispersion from given force constants (10 atoms): 1 s on 4 vCPUs (AMD EPYC).", "Together these used 12 vCPU-hours."]}}